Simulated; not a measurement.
{"formula": "BaAg2ZnF6", "space_group": "P2_1/c", "property": "spin–orbit splittings at the band edges", "method": {"name": "r²SCAN with spin–orbit coupling", "program": "dft", "known_error": "In our tests on 11 semiconductors with no atom heavier than tellurium, r²SCAN's split-off energies were typically 5% under the measured ones (in Carrier and Wei, arXiv:cond-mat/0403409), while its gaps are usually too narrow, and its spin splittings have had only one test against measurement (Sakano et al., arXiv:1205.3005)."}, "notes": ["The bands, and so the gap, were made self-consistent with spin–orbit coupling, with no atom moved.", "The crystal has an inversion, which with time reversal keeps every level twofold, so no band's spins are split.", "Coordinates of k are in the reciprocal axes of the conventional cell.", "The remaining notes are on the crystal's structure and ground state.", "r²SCAN puts Cu's and Ag's filled d levels too high, so such a compound's gap is typically 1 to 2 eV too narrow, and can close."], "structure": {"cell": {"a": 5.842, "b": 6.276, "c": 10.289, "beta": 125.13}, "sites": [["Ag", "4e", 0.2511, 0.0465, 0.7372], ["Ba", "2a", 0, 0, 0], ["Zn", "2d", 0.5, 0, 0.5], ["F", "4e", 0.1576, 0.1099, 0.2863], ["F", "4e", 0.2487, 0.6525, 0.0383], ["F", "4e", 0.4526, 0.2345, 0.1038]], "relaxed_in": "r²SCAN", "starting_structure": "a calculated one from the Alexandria database"}, "values": {"r²SCAN_gap_without_the_coupling_eV": 2.44, "r²SCAN_gap_with_the_coupling_eV": 2.38, "valence_top_at": "zone-boundary point k = (0.5, 0, −1)", "conduction_bottom_at": "Γ", "valence_spin_splitting_meV": 0, "valence_spin_splitting_coefficient_α_eV_Å": 0, "conduction_spin_splitting_meV": 0, "conduction_spin_splitting_coefficient_α_eV_Å": 0}, "ground_state": {"method": "r²SCAN", "program": "dft", "energy_above_hull_meV_per_atom": 77, "magnetic_order": "none"}, "notes_on_the_results": {"notes": ["Without the coupling, neither edge is a threefold level that lies clear of the other bands, so no split-off energy is given."]}, "run_times": {"this_property": ["r²SCAN+SOC single point with band energies (20 atoms, 36 k-points, with a search for the band edges over many further k-points): 27 s on 16 vCPUs (AMD EPYC)."]}}